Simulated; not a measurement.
{"material": "amorphous HfAl₂O₅", "defect": "Al vacancy", "method": "These results are calculated by density functional theory, in the hybrid HSE06 unless a key names another functional. The film is modelled by 6 periodic cells, with no surface, which were chosen from 8 for a low energy and a wide gap. First the learned potential PET-MAD-S 1.6 quenched them from the melt at about 70 K/ps, with springs to keep hot anions from pairing. r²SCAN then aged each by keeping whichever of over 100 local disturbances lowered it, and r²SCAN+rVV10 relaxed it to zero stress. Plain r²SCAN then relaxed its atoms once more. Each site is a random Al atom of a cell. The film only relaxes about the defect, and isn't melted or annealed with it. The search can move the defect by a bond or more, and to another place at each charge. Our plane-wave PAW DFT code relaxed each charge at fixed volume and spin, first in r²SCAN (500 eV) from distorted starts and from the neighbouring charges' structures, and then in HSE06 (450 eV) from the best of those, at the k-point (¼, ¼, ¼), with Γ too for the band edges. Spin–orbit coupling and zero-point motion are left out. Charged cells have Kumagai and Oba's correction, and vertical levels that of Gake et al., both in our own code, with the film's dielectric constants from perturbation theory in r²SCAN, at Γ in one to three of its cells.", "known_error": "In our tests, mostly on vacancies, H and main-group guests in oxides and nitrides, a site's thermodynamic level in HSE06 moved by 0.05 eV in VASP at the same structures (root mean square), by 0.2 in a cell four times as large, and by 0.2 with 60% more starts, which moved a mean of six sites by 0.1. Most hardly moved, and a few by 1 eV or more. Those starts moved HSE06's vertical levels by 0.4 eV, and formation energies in both HSE06 and r²SCAN by 0.2, apart from two sites in Si₃N₄. Where we compared them, HSE06's gaps of such cells lay from about 1.5 eV under measured ones (SiO₂ and AlN) to about 1 over (Nb₂O₅), so whether a level near an edge is in a real film's gap isn't settled.", "check_against_measurements": "In HSE06, eleven vertical levels in amorphous oxides were 0.9 eV from measured absorption, photoemission and detrapping energies (root mean square), which misses our bar of 0.6, though an absorption also has the attraction that these leave out. The error in a change was 1.2 eV, against 2.1 for predicting none. HSE06's thermodynamic levels in two silicate glasses failed against redox potentials in melts: under 80% of pairs were in order, and changes were worse than predicting none. A melt compensates each charge and these cells don't, and the errors follow the defect's charge, by about 1 eV for each unit.", "definitions": "A level is the Fermi level at which two relaxed charges are equal in energy, whatever barrier lies between them. A vertical level keeps the atoms of its first charge, and has no attraction between electron and hole. Each method's edges are its own highest filled and lowest empty levels of the same cell with nothing added. They can be tail states, and they and the film's own traps can lie on the miscoordinated atoms that a fast quench leaves. U is the level at which a charge gains an electron less that at which it loses one. It is given only at sites where every carrier is on or beside the defect, so its mean needn't be the difference of the mean levels. A carrier counts as spread if under about half of it lies in a sphere of 15 atoms' volume. So small a cell can't hold a shallow, hydrogen-like state. A state with no unpaired electron is spin-restricted. Each method has its own state of each charge, which is the lowest that it found, except that one with a spread carrier has to be 0.7 eV lower to count, and one with a carrier trapped elsewhere 0.5 eV. Charges that weren't tried can be lower, as the film itself can trap further carriers. A bond is any contact within 0.45 Å of the covalent radii's sum that no third atom bridges at over 80°. Formation energies have the Fermi level at the method's own valence edge, and exchange atoms with fcc Al. They leave out what the glass itself gained, where undoing the defect shows a gain. An atom's spin or share is that in its Voronoi cell.", "charges_tried": ["−1", "−2", "−3"], "site": "4 of 6", "place_angstrom": [4.8, 0.83, 2.6], "bonds_of_the_Al_that_was_there_in_r2scan": "O at 1.72, O at 1.76, O at 1.78, O at 1.81 Å", "the_host_cells_atoms_by_number_of_bonds_in_r2scan": {"Al": {"4": 11, "5": 14, "6": 3}, "Hf": {"5": 1, "6": 5, "7": 7, "8": 1}, "O": {"3": 56, "4": 14}}, "structure_before_relaxing_made_from_the_r2scan_host": {"lattice_angstrom": [[10.934, -0.14, -0.253], [-0.141, 10.723, 0.307], [-0.256, 0.307, 10.741]], "positions_angstrom": {"Al1": [0.9, 2.64, 5.91], "Al2": [6.84, 1.38, 4.79], "Al3": [3.0, 7.56, 7.32], "Al4": [10.13, 5.94, 3.9], "Al5": [8.46, 6.09, 8.1], "Al6": [3.9, 10.09, 0.85], "Al7": [1.89, 6.0, 2.63], "Al8": [7.35, 5.9, 5.12], "Al9": [3.39, 3.3, 1.44], "Al10": [8.33, 7.01, 1.86], "Al11": [2.04, 9.38, 3.43], "Al12": [5.08, 3.22, 9.23], "Al13": [4.95, 5.26, 10.71], "Al14": [5.94, 6.22, 2.27], "Al15": [8.97, 0.22, 1.01], "Al16": [9.82, 8.04, 5.86], "Al17": [10.55, 1.04, 7.69], "Al18": [1.89, 9.73, 9.58], "Al19": [10.2, 8.96, 8.16], "Al20": [4.28, 7.53, 0.59], "Al21": [3.01, 4.69, 5.43], "Al22": [5.06, 3.91, 3.64], "Al23": [5.84, 6.25, 7.98], "Al24": [6.7, 0.94, -0.03], "Al25": [0.56, 5.75, 6.93], "Al26": [4.24, 2.04, 6.36], "Al27": [8.37, 3.32, 3.87], "Hf28": [4.0, 7.22, 4.4], "Hf29": [5.2, 9.39, 6.72], "Hf30": [0.33, 3.38, 2.32], "Hf31": [2.12, 2.41, 9.11], "Hf32": [7.44, 0.82, 7.65], "Hf33": [1.56, 6.05, 10.22], "Hf34": [10.25, 0.5, 3.95], "Hf35": [8.27, 3.82, 0.59], "Hf36": [10.69, 8.16, 0.79], "Hf37": [6.69, 8.68, 10.14], "Hf38": [0.94, 0.61, 0.81], "Hf39": [10.09, 3.58, 8.93], "Hf40": [7.44, 9.19, 4.22], "Hf41": [1.86, 10.45, 6.56], "O42": [3.47, 10.21, 2.67], "O43": [1.66, 6.58, 8.1], "O44": [9.22, 10.41, 8.23], "O45": [0.13, 1.85, 9.86], "O46": [1.21, 11.11, 8.51], "O47": [4.93, 4.64, 1.82], "O48": [6.63, 3.05, 3.89], "O49": [6.11, 0.31, 3.58], "O50": [8.25, 7.4, 5.01], "O51": [1.39, 4.44, 6.02], "O52": [7.1, 5.65, 6.84], "O53": [1.16, 10.37, 4.58], "O54": [1.91, 2.19, 1.54], "O55": [6.97, 10.4, 6.09], "O56": [7.01, 7.81, 2.64], "O57": [2.44, 1.8, 5.98], "O58": [3.19, 5.27, 3.77], "O59": [5.22, 0.73, 0.87], "O60": [6.11, 3.84, 10.69], "O61": [9.22, 3.45, 2.39], "O62": [10.06, 10.07, 0.39], "O63": [6.19, 1.78, 9.06], "O64": [8.75, 7.68, 0.3], "O65": [9.27, 7.61, 7.56], "O66": [0.29, 8.8, 9.83], "O67": [1.02, 6.71, 1.07], "O68": [3.43, 6.35, 10.47], "O69": [-0.01, 1.0, 6.14], "O70": [8.74, 4.92, 4.53], "O71": [2.76, 9.15, 8.17], "O72": [6.19, 1.91, 6.39], "O73": [0.29, 9.06, 6.97], "O74": [4.41, 7.23, 2.35], "O75": [7.53, 10.19, 0.2], "O76": [0.53, 2.8, 7.7], "O77": [6.3, 9.81, 8.47], "O78": [2.5, 0.6, 10.35], "O79": [4.18, 0.24, 6.24], "O80": [8.42, 4.79, 9.39], "O81": [3.49, 6.19, 6.14], "O82": [5.21, 9.02, 0.2], "O83": [3.61, 3.36, 10.44], "O84": [7.11, 7.07, 8.9], "O85": [5.04, 4.98, 8.83], "O86": [10.49, 1.15, 1.88], "O87": [10.36, 3.62, 0.23], "O88": [-0.1, 6.77, 5.61], "O89": [3.15, 8.67, 5.77], "O90": [0.32, 2.59, 4.22], "O91": [8.98, 2.14, 7.96], "O92": [8.61, 1.71, 4.59], "O93": [10.08, 5.15, 7.61], "O94": [7.62, 5.42, 1.79], "O95": [0.99, 9.52, 2.05], "O96": [8.11, 1.76, 0.65], "O97": [5.64, 8.34, 5.02], "O98": [4.2, 2.47, 2.83], "O99": [4.32, 3.54, 5.32], "O100": [2.15, 4.62, 1.44], "O101": [9.31, 9.54, 5.07], "O102": [4.77, 7.62, 7.74], "O103": [9.88, 7.18, 2.62], "O104": [5.92, 6.62, 0.36], "O105": [5.86, 5.68, 4.08], "O106": [2.15, 7.62, 3.52], "O107": [1.23, 4.25, 9.55], "O108": [3.85, 2.57, 8.04], "O109": [8.52, 10.3, 2.91], "O110": [0.46, 5.19, 3.32], "O111": [2.63, 8.92, 11.02]}}, "gap_in_hse06_ev": 5.54, "gap_in_r2scan_ev": 4.41, "levels": [{"charges": "−1/−2", "above_valence_edge_in_hse06_ev": 2.03, "below_conduction_edge_in_hse06_ev": 3.5, "above_valence_edge_in_r2scan_ev": 0.91}, {"charges": "−2/−3", "above_valence_edge_in_hse06_ev": 2.17, "below_conduction_edge_in_hse06_ev": 3.36, "above_valence_edge_in_r2scan_ev": 1.41}], "vertical_levels": [{"from_charge": "−2", "to_charge": "−3", "above_valence_edge_in_hse06_ev": 3.65, "below_conduction_edge_in_hse06_ev": 1.88}, {"from_charge": "−3", "to_charge": "−2", "above_valence_edge_in_hse06_ev": 0.88, "below_conduction_edge_in_hse06_ev": 4.65}], "u_by_charge_in_hse06_ev": {"−2": 0.14}, "states_in_hse06": [{"charge": "−1", "unpaired_electrons": 0, "carriers": "on or beside the defect", "lowest_of_the_charges_tried_at_fermi_levels": "below 2.03 eV", "formation_energy_in_r2scan_ev": 11.23, "correction_included_in_hse06_ev": 0.29, "Al_atoms_that_moved_over_1.2_angstrom_and_may_have_moved_the_defect": 1, "new_bonds_between_anions": ["O59–O82 at 1.44 Å"], "other_minima": [{"uncorrected_energy_over_this_in_hse06_ev": 0.46, "unpaired_electrons": 2, "carriers": "some trapped elsewhere in the film"}, {"uncorrected_energy_over_this_in_hse06_ev": 2.21, "unpaired_electrons": 0}], "unpaired_electrons_tried_in_either_method": [0, 2], "starts": {"HSE06": 4, "r²SCAN": 28}, "largest_force_ev_per_angstrom": 0.029, "relaxed_positions_of_atoms_that_moved_over_0.15_angstrom": {"Al2": [6.62, 1.28, 4.76], "Al3": [3.2, 7.43, 7.15], "Al6": [4.54, 11.11, 3.15], "Al7": [1.81, 5.89, 2.74], "Al9": [3.25, 3.01, 1.64], "Al10": [8.22, 7.1, 1.74], "Al11": [1.89, 9.32, 3.43], "Al12": [5.53, 3.3, 8.84], "Al13": [4.64, 4.88, 10.76], "Al17": [10.63, 1.03, 7.83], "Al18": [2.51, 10.23, 9.43], "Al19": [10.4, 8.98, 8.22], "Al20": [4.23, 7.71, 0.54], "Al21": [3.11, 4.83, 5.34], "Al22": [5.11, 3.77, 3.57], "Hf28": [3.93, 7.54, 4.24], "Hf29": [5.08, 9.67, 6.7], "Hf31": [2.3, 2.79, 9.17], "Hf32": [7.64, 0.93, 7.45], "Hf33": [1.64, 6.61, 10.02], "Hf36": [10.78, 8.03, 0.8], "Hf37": [7.05, 8.87, 9.82], "Hf38": [1.02, 0.55, 0.65], "Hf39": [10.2, 3.7, 8.95], "Hf41": [1.67, 10.39, 6.53], "O42": [3.58, 9.64, 3.58], "O43": [1.78, 6.73, 7.89], "O46": [0.87, 10.49, 8.68], "O49": [6.36, 0.18, 3.33], "O51": [1.53, 4.49, 6.03], "O53": [0.99, 10.32, 4.53], "O54": [1.87, 1.93, 1.73], "O57": [2.51, 1.67, 6.07], "O58": [3.24, 5.51, 3.76], "O59": [5.15, 1.02, 0.42], "O60": [6.06, 3.75, 10.56], "O63": [6.58, 1.89, 8.94], "O66": [0.07, 8.09, 9.86], "O67": [1.26, 6.65, 1.18], "O68": [3.56, 6.35, 10.62], "O71": [3.36, 10.31, 7.91], "O72": [6.29, 2.1, 6.43], "O73": [0.3, 8.93, 6.89], "O76": [0.78, 2.8, 7.74], "O77": [6.28, 10.06, 8.37], "O78": [2.47, 0.98, 10.06], "O79": [4.73, 0.62, 5.28], "O81": [3.79, 6.27, 6.03], "O82": [4.47, 10.62, 1.44], "O83": [3.41, 3.59, 10.66], "O89": [3.05, 8.76, 5.99], "O91": [9.19, 2.21, 7.86], "O94": [7.41, 5.57, 1.44], "O95": [1.31, 9.46, 1.8], "O98": [4.28, 2.22, 2.84], "O100": [2.07, 4.29, 1.91], "O102": [4.76, 7.78, 7.85], "O103": [9.79, 7.09, 2.51], "O104": [5.84, 7.95, 0.06], "O106": [1.94, 7.58, 3.63], "O107": [1.23, 4.66, 9.55], "O108": [4.03, 2.69, 8.02], "O109": [8.7, 10.14, 2.89], "O110": [0.32, 5.14, 3.39], "O111": [2.71, 8.71, 10.26]}}, {"charge": "−2", "unpaired_electrons": 1, "carriers": "on or beside the defect", "lowest_of_the_charges_tried_at_fermi_levels": "above 2.03 eV and below 2.17 eV", "formation_energy_in_r2scan_ev": 12.14, "correction_included_in_hse06_ev": 0.78, "Al_atoms_that_moved_over_1.2_angstrom_and_may_have_moved_the_defect": 1, "atoms_with_most_spin": [{"atom": "O98", "spin": 0.86, "from_where_the_vacancy_was_made_angstrom": 1.9, "bonds": "Al at 1.82, Al at 1.88 Å"}], "unpaired_electrons_tried_in_either_method": [1], "starts": {"HSE06": 3, "r²SCAN": 19}, "largest_force_ev_per_angstrom": 0.016, "relaxed_positions_of_atoms_that_moved_over_0.15_angstrom": {"Al2": [6.48, 1.13, 4.71], "Al3": [3.13, 7.43, 7.15], "Al4": [9.95, 5.87, 3.9], "Al6": [5.03, 10.24, 2.22], "Al7": [1.81, 5.94, 2.75], "Al12": [5.2, 3.3, 9.13], "Al18": [2.44, 10.14, 9.41], "Al23": [5.82, 6.42, 8.01], "Al24": [6.7, 1.08, 0.02], "Al27": [8.24, 3.16, 3.86], "Hf28": [4.01, 7.41, 4.26], "Hf29": [5.09, 9.59, 6.73], "Hf31": [2.19, 2.75, 9.26], "Hf33": [1.49, 6.61, 10.04], "Hf37": [6.58, 8.8, 10.21], "Hf38": [1.05, 0.55, 0.64], "Hf41": [1.7, 10.37, 6.48], "O42": [3.73, 9.5, 3.19], "O43": [1.72, 6.71, 7.88], "O46": [0.83, 10.5, 8.66], "O48": [6.49, 2.85, 3.83], "O49": [6.34, -0.1, 3.26], "O50": [8.34, 7.26, 4.86], "O54": [1.96, 2.16, 1.33], "O57": [2.52, 1.64, 6.04], "O59": [5.29, 0.99, 1.0], "O64": [8.61, 7.82, 0.37], "O66": [-0.09, 8.12, 9.85], "O67": [1.13, 6.72, 1.19], "O68": [3.3, 6.27, 10.63], "O70": [8.61, 4.76, 4.57], "O71": [3.31, 10.19, 7.9], "O72": [6.32, 2.01, 6.44], "O73": [0.34, 8.92, 6.87], "O74": [4.32, 7.1, 2.28], "O76": [0.72, 2.76, 7.71], "O77": [6.21, 9.94, 8.51], "O78": [2.52, 0.87, 10.1], "O79": [4.73, 0.55, 5.4], "O80": [8.5, 4.94, 9.41], "O81": [3.77, 6.23, 6.08], "O82": [5.18, 9.09, 0.68], "O83": [3.67, 3.61, 10.44], "O84": [7.1, 7.22, 8.91], "O89": [3.1, 8.72, 5.9], "O92": [8.53, 1.54, 4.48], "O95": [1.25, 9.45, 1.8], "O97": [5.66, 8.29, 5.2], "O98": [4.05, 2.52, 2.94], "O100": [2.07, 4.44, 1.8], "O102": [4.67, 7.77, 7.92], "O106": [2.0, 7.54, 3.66], "O107": [1.18, 4.6, 9.56], "O109": [8.75, 10.11, 2.85], "O110": [0.32, 5.13, 3.38], "O111": [2.62, 8.58, 10.2]}}, {"charge": "−3", "unpaired_electrons": 0, "lowest_of_the_charges_tried_at_fermi_levels": "above 2.17 eV", "formation_energy_in_r2scan_ev": 13.55, "correction_included_in_hse06_ev": 1.65, "Al_atoms_that_moved_over_1.2_angstrom_and_may_have_moved_the_defect": 1, "unpaired_electrons_tried_in_either_method": [0], "starts": {"HSE06": 2, "r²SCAN": 9}, "largest_force_ev_per_angstrom": 0.012, "relaxed_positions_of_atoms_that_moved_over_0.15_angstrom": {"Al2": [6.45, 1.13, 4.71], "Al3": [3.13, 7.44, 7.17], "Al4": [9.92, 5.89, 3.91], "Al6": [5.03, 10.26, 2.2], "Al7": [1.78, 5.96, 2.77], "Al18": [2.44, 10.12, 9.42], "Al19": [10.35, 9.01, 8.17], "Al23": [5.81, 6.4, 8.01], "Al27": [8.23, 3.14, 3.87], "Hf28": [3.99, 7.4, 4.26], "Hf29": [5.1, 9.58, 6.74], "Hf31": [2.18, 2.76, 9.38], "Hf33": [1.49, 6.61, 10.06], "Hf37": [6.58, 8.78, 10.2], "Hf38": [1.04, 0.55, 0.64], "Hf41": [1.71, 10.38, 6.49], "O42": [3.73, 9.53, 3.17], "O43": [1.71, 6.72, 7.9], "O46": [0.83, 10.48, 8.65], "O48": [6.5, 2.81, 3.83], "O49": [6.33, -0.11, 3.26], "O50": [8.35, 7.24, 4.86], "O54": [1.92, 2.27, 1.06], "O57": [2.52, 1.64, 6.06], "O58": [3.16, 5.43, 3.85], "O59": [5.33, 0.96, 0.94], "O63": [6.31, 1.87, 9.05], "O64": [8.61, 7.81, 0.36], "O66": [-0.1, 8.12, 9.85], "O67": [1.11, 6.75, 1.21], "O68": [3.31, 6.27, 10.63], "O70": [8.6, 4.75, 4.57], "O71": [3.31, 10.16, 7.91], "O72": [6.34, 2.0, 6.44], "O73": [0.34, 8.92, 6.87], "O74": [4.32, 7.12, 2.29], "O76": [0.75, 2.75, 7.75], "O77": [6.22, 9.94, 8.5], "O78": [2.51, 0.82, 10.12], "O79": [4.73, 0.55, 5.43], "O80": [8.51, 4.94, 9.41], "O81": [3.77, 6.23, 6.11], "O82": [5.19, 9.08, 0.67], "O83": [3.7, 3.63, 10.48], "O86": [10.64, 1.1, 1.84], "O89": [3.11, 8.72, 5.91], "O92": [8.56, 1.53, 4.5], "O95": [1.23, 9.46, 1.81], "O97": [5.66, 8.28, 5.21], "O98": [3.84, 2.64, 3.01], "O100": [2.03, 4.49, 1.78], "O102": [4.67, 7.77, 7.94], "O106": [1.98, 7.58, 3.67], "O107": [1.16, 4.62, 9.56], "O109": [8.76, 10.13, 2.84], "O110": [0.28, 5.15, 3.38], "O111": [2.61, 8.57, 10.21]}}]}